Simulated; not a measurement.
{"formula": "TeO2", "space_group": "Pmc2_1", "property": "effective masses", "method": {"name": "r²SCAN+rVV10 without spin–orbit coupling or phonons, as the bare bands' conductivity masses, averaged over each edge's carriers at 300 K", "program": "The DFT code and BoltzTraP2 26.3.1", "known_error": "In our tests against HSE06 with spin–orbit coupling, r²SCAN's mean masses were 8% off for the electrons of 12 semiconductors and 13% off for the holes of nine, which were mostly too light."}, "notes": ["A carrier's mass is the harmonic mean over directions.", "The distance to the next band is the least at one k-point, among the states within 0.1 eV of the edge.", "Spin–orbit coupling on its heavy atoms can change the masses markedly.", "Coordinates of k are in the reciprocal axes of the conventional cell.", "The remaining notes are on the crystal's structure and ground state.", "The gap in r²SCAN+rVV10 is typically 20 to 30% too narrow, by our tests."], "structure": {"cell": {"a": 5.342, "b": 4.349, "c": 7.773}, "sites": [["Te", "2a", 0, 0.1172, 0], ["Te", "2b", 0.5, 0.2818, 0.3622], ["O", "2a", 0, 0.2174, 0.2323], ["O", "2b", 0.5, 0.3068, 0.921], ["O", "4c", 0.2494, 0.2017, 0.5375]], "relaxed_in": "r²SCAN+rVV10", "starting_structure": "a calculated one from the Alexandria database"}, "values": {"electron_mass_mₑ": 0.97, "electron_masses_by_direction_mₑ": {"along a": 0.44, "along b": 1.6, "along c": 5.3}, "electron_density_of_states_mass_mₑ": 2.2, "effective_density_of_conduction_states_at_300_K_per_cm3": 8e+19, "conduction_bottom_at": "zone-boundary point k = (0.5, 0, 0)", "distance_to_the_next_conduction_band_eV": 0.0, "hole_mass_mₑ": 1.2, "hole_masses_by_direction_mₑ": {"along c": 0.72, "along a": 1.1, "along b": 7.8}, "hole_density_of_states_mass_mₑ": 2.5, "effective_density_of_valence_states_at_300_K_per_cm3": 1e+20, "valence_top_at": "near k = (0.5, 0.14, 0)", "distance_to_the_next_valence_band_eV": 0.24}, "ground_state": {"method": "r²SCAN+rVV10", "program": "dft", "energy_above_hull_meV_per_atom": 41, "magnetic_order": "none"}, "notes_on_the_results": {"notes": ["The remaining notes are on the crystal's structure and ground state.", "The crystal lies 41 meV per atom above another structure of this formula, a measured one (COD 1530871) in space group P4_32_12, whose strongest bonds, judged by their lengths, form a three-dimensional network."]}, "run_times": {"this_property": ["r²SCAN+rVV10 single point with band energies, 2 runs (12 atoms, 48 k-points): 7 s (bands at 1 k-point) and 15 s (bands at 60 k-points) on 4 vCPUs (AMD EPYC).", "r²SCAN+rVV10 single point with band energies, 5 runs (12 atoms, 48 k-points): from 12 s (bands at 271 k-points) to 16 s (bands at 320 k-points) on 16 vCPUs (AMD EPYC), summing to 69 s.", "BoltzTraP2, band interpolation and Boltzmann transport (12 atoms, 7 bands, 780 irreducible k-points): 28 s on 4 vCPUs (AMD EPYC).", "Together these used 22 vCPU-minutes."]}}